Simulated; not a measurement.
{"formula": "MgNb2Co2", "space_group": "P4/mbm", "property": "electric field gradients and quadrupole couplings", "method": {"name": "r²SCAN", "program": "dft", "known_error": "In our tests on 74 crystals, none a known magnet or with a U, 83 quadrupole couplings lay typically 10% from the measured ones, but small ones can be far off, and in four salts with nearly degenerate d orbitals Fe's Mössbauer splittings were mostly 1.6 to 3 times too large."}, "notes": ["The gradients are for atoms at rest. Vzz is the tensor's principal value of largest size. A coupling is the size of eQVzz/h, for the isotope's tabulated quadrupole moment Q (Stone, IAEA, INDC(NDS)-0833, 2021).", "The gradients are those of the magnetic state, whose order, uneven filling of the orbitals or slight distortion can give a site a gradient or an asymmetry that the structure's symmetry forbids. Where it makes a site's atoms differ, the largest is given. An NQR line leaves out the hyperfine field of that order, which would split it.", "The remaining notes are on the crystal's structure and ground state.", "r²SCAN puts the magnetic metals Cr, Fe and Co too low in energy beside many of their compounds, so one that has been made can seem unstable, most of all where that element is among its competing phases.", "r²SCAN can give a metal moments that are too large, or that the real one lacks, and can choose the wrong order."], "caution": "Some of these results are doubtful; see the notes after them.", "structure": {"cell": {"a": 7.107, "c": 3.007}, "sites": [["Mg", "2a", 0, 0, 0], ["Nb", "4h", 0.1657, 0.6657, 0.5], ["Co", "4g", 0.3708, 0.8708, 0]], "relaxed_in": "r²SCAN", "starting_structure": "a calculated one from the Alexandria database"}, "values": {"sites": {"Mg": {"Vzz_1e21_V_per_m2": 1.04, "asymmetry": 0.0, "isotope": "25Mg", "quadrupole_coupling_size_MHz": 4.99, "highest_NQR_line_MHz": 1.5}, "Nb": {"Vzz_1e21_V_per_m2": 6.07, "asymmetry": 0.62, "Vzz_axis": "at right angles to c", "isotope": "93Nb", "quadrupole_coupling_size_MHz": 46.9, "highest_NQR_line_MHz": 7.58}, "Co": {"Vzz_1e21_V_per_m2": 4.2, "asymmetry": 0.37, "isotope": "59Co", "quadrupole_coupling_size_MHz": 42.7, "highest_NQR_line_MHz": 9.02}}}, "ground_state": {"method": "r²SCAN", "program": "dft", "energy_above_hull_meV_per_atom": 94, "magnetic_order": "antiferromagnetic"}, "notes_on_the_results": {"notes": ["By Löwdin's projections, Nb's d orbitals hold 4.63 electrons, and dxy + dx²−y² − (dxz + dyz)/2 − dz² is −0.09, with z along the axis of Vzz. These counts move charge from anions to cations, so they compare only between sites with like neighbours, and to about 0.03 electron. A positive imbalance makes Vzz more positive, but uneven p orbitals, which aren't counted, often outweigh it.", "At Mg and Co, a coarser mesh of k-points may change the gradient by up to a quarter, or by 0.04 × 10²¹ V/m² where it is small."]}, "run_times": {"this_property": ["r²SCAN single point with electric field gradients, 2 runs (10 atoms, spin-polarised): 73 s (1,274 k-points) and 2.0 min (2,432 k-points) on 16 vCPUs (AMD EPYC).", "r²SCAN single point (10 atoms, 550 k-points, spin-polarised): 38 s on 16 vCPUs (AMD EPYC).", "Together these used 62 vCPU-minutes."]}}